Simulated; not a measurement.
{"formula": "Yb2Zn17", "space_group": "R-3m", "property": "optical response and colour of a metal", "method": {"name": "r²SCAN", "program": "dft", "known_error": "In our tests on 21 metals, its reflectance near 633 nm missed the measured one by 4 percentage points in the median, but by 19 to 28 in copper, TiN and AuAl₂, and in an earlier test by 38 in VN."}, "notes": ["The spectrum is that of independent particles, without local fields or spin–orbit coupling. The free electrons' damping isn't calculated, but taken as 0.1 eV. The transitions between bands are smeared by 0.1 eV, and their lifetimes, which would smooth peaks and dips, are left out.", "A reflectance is a flat surface's at normal incidence, and the colour is that of its mirror reflection in daylight. They and ε are means over polarisations. The film is free-standing and has that mean ε, and the sunlight is AM1.5G. The sphere is far smaller than the wavelength, and a value for a range is a mean over photon energy. The dip is the lowest clear local minimum from 390 to 750 nm, and its place is only rough.", "Correlation, which makes the electrons of a narrow f band heavier, is left out, so the real plasma energies are probably lower. r²SCAN misplaces the f levels of Yb, so the transitions from or to them are unreliable.", "The lowest plasmon is taken as the first energy at which ε₁ rises through zero with an ε₂ under 2, or under 5 if that zero is sharp. The strongest peak of energy loss can lie far higher. Over 8 eV ε₁ often grazes zero, so the plasmon can be many eV wide, and another zero could have counted. Its energy hasn't been tested against measurement.", "The remaining notes are on the crystal's structure and ground state.", "r²SCAN binds trivalent Yb too weakly, by about 0.6 eV for each Yb atom beyond its usual error, and divalent YbCl₂ by 0.4, in our tests against measurement. It also puts Yb's filled 4f levels too high, which narrows the gap of a compound of divalent Yb or closes it."], "caution": "The crystal's structure or ground state is in some doubt; see the notes after the results.", "structure": {"cell": {"a": 8.869, "c": 12.977}, "sites": [["Yb", "6c", 0, 0, 0.3368], ["Zn", "6c", 0, 0, 0.1001], ["Zn", "9d", 0.5, 0, 0.5], ["Zn", "18f", 0.2975, 0, 0], ["Zn", "18h", 0.1626, 0.8374, 0.4862]], "relaxed_in": "r²SCAN", "starting_structure": "a measured one from the Crystallography Open Database"}, "values": {"unscreened_plasma_energy_of_free_electrons_eV": 3.95, "polarisation_of_plasmon_and_onset": "none, as they are those of the mean ε", "lowest_plasmon_eV": 12.28, "interband_onset_eV": null, "reflectance_percent": {"450 nm": 69, "550 nm": 63, "633 nm": 61, "650 nm": 62}, "permittivity_at_633_nm": {"ε1": -5.1, "ε2": 25}, "dip_in_reflectance": {"wavelength_nm": 600, "reflectance_percent": 60}, "interband_ε2": {"0.5 eV": 169, "0.75 eV": 88, "1 eV": 50, "1.25 eV": 29, "1.5 eV": 27, "2 eV": 25, "3 eV": 17, "5 eV": 4.5}, "plasmonic_quality_−ε1/ε2_at_633_nm": 0.2, "colour_CIELAB": {"L*": 83, "a*": 0, "b*": -5, "C*": 5}, "sunlight_absorbed_by_an_opaque_piece_percent": 30, "daylight_through_a_10_nm_film_percent": 15, "width_of_hyperbolic_range_eV": 0.0, "absorption_of_a_small_sphere_in_water_um2_per_um3": {"400 to 700 nm": 9.9, "700 to 1350 nm": 3.9}, "mean_interband_ε2_from_800_to_2500_nm": 63}, "ground_state": {"method": "r²SCAN", "program": "dft", "energy_above_hull_meV_per_atom": 0, "magnetic_order": "none"}, "notes_on_the_results": {"notes": ["The free electrons' plasma energy is 3.95 eV (3.9 across c and 4.0 along c). With the transitions between bands, the lowest plasmon lies at 12.28 eV, where the mean ε₁ rises through zero and ε₂, with the free electrons' part, is 0.75.", "The mean ε₂ of the transitions between bands is already over 1 at 0.3 eV, the lowest energy that is looked at, so no onset is given. A clear window, in which it stays under 1 just above the plasmon, is looked for only where the plasmon lies under 5 eV.", "The absorption of a small sphere of it in water has no strong, clear peak between 0.5 and 5 eV, but rises to 83 μm² per μm³ by 5 eV. The sphere's plasmon needs ε₁ near −3.5 and a small ε₂.", "The remaining notes are on the crystal's structure and ground state.", "Its volume ends 5% smaller than in the measured structure from which it began, which is beyond the usual error.", "Spin–orbit coupling takes the ground state's density of states at the Fermi level from 0.45 to 0.63 per eV per atom. So large a change may come from a sharp peak, and is then unreliable."]}, "run_times": {"this_property": ["r²SCAN single point with independent-particle optics (19 atoms, 200 k-points, 227 bands, k·p interpolation between the k-points): 2.6 min on 4 vCPUs (AMD EPYC)."]}}